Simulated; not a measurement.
{"material": "amorphous Hf₅₀Al₃₇Ta₁₃ oxide", "nominal_atomic_percent": {"Al": 12.85, "Hf": 17.36, "O": 65.28, "Ta": 4.51}, "how_its_cells_were_made": "The learned potential PET-MAD-S 1.6 cooled 6 melts of about 100 atoms (starting temperature 4100 to 4400 K) at 90 to 96 K/ps, with its pressure corrected to DFT's, to 45% of their starting temperature, and then to 300 K in a few ps. VASP, in r²SCAN+rVV10 without spin, then relaxed each glass's atoms and volume at 0 K. Springs kept the hot anions from pairing. So fast a quench leaves more disorder than a real glass has, and the composition may really crystallise or unmix.", "cell": "Number 2 of 6. One cell's values scatter about the glass's.", "atoms_in_the_cell": {"Al": 12, "Hf": 18, "O": 64, "Ta": 4}, "structure": {"method": "A learned potential's quench, last relaxed in r²SCAN+rVV10 by our DFT code.", "cubic_cell_side_angstrom": 10.607, "positions_angstrom": {"Al": [[2.27, 3.49, 7.92], [9.93, 3.1, 7.46], [6.13, 7.92, 2.05], [6.36, 3.48, 9.49], [7.33, 1.38, 3.55], [4.67, 8.78, 10.59], [3.19, 5.99, 6.58], [0.9, 9.25, 7.02], [6.26, 0.55, 8.83], [7.52, 1.61, 6.38], [9.81, 7.81, 4.67], [0.72, 5.53, 4.16]], "Hf": [[10.57, 6.12, 7.29], [0.76, 6.57, 1.36], [9.19, 4.9, 10.22], [6.12, 4.53, 1.77], [6.5, 6.41, 4.66], [3.17, 3.39, 0.63], [5.56, 4.03, 6.58], [5.81, 0.72, 1.16], [9.12, 9.54, 1.91], [10.41, 2.81, 2.18], [4.12, 9.55, 3.84], [2.07, 0.38, 0.94], [3.57, 5.86, 3.63], [4.74, 2.59, 3.94], [2.36, 7.92, 9.28], [9.47, 8.09, 9.58], [8.65, 4.04, 4.62], [6.25, 6.92, 8.97]], "O": [[7.5, 5.11, 3.29], [3.01, 9.49, 10.52], [6.68, 2.55, 4.94], [2.62, 9.5, 7.39], [0.4, 7.91, 5.98], [5.01, 3.9, 0.02], [10.03, 9.44, 3.74], [1.07, 0.74, 9.83], [2.01, 6.61, 7.71], [7.23, 0.12, 7.39], [4.99, 9.33, 1.79], [2.21, 3.75, 9.62], [3.64, 4.41, 7.26], [4.65, 0.75, 8.25], [1.71, 2.4, 1.57], [4.31, 2.22, 5.83], [3.28, 7.79, 3.68], [4.73, 6.47, 5.85], [6.03, 5.02, 8.45], [5.06, 4.51, 4.56], [2.21, 5.59, 5.16], [1.9, 5.44, 2.65], [5.45, 6.37, 2.74], [6.62, 1.77, 10.1], [7.56, 0.3, 2.12], [8.7, 2.46, 3.24], [3.87, 1.43, 0.78], [8.03, 6.7, 10.0], [5.91, 9.99, 10.14], [9.58, 1.65, 8.35], [7.37, 4.31, 0.2], [10.32, 4.83, 1.28], [9.89, 5.67, 5.44], [10.6, 6.94, 3.33], [5.74, 7.35, 0.37], [10.45, 8.35, 0.9], [5.21, 0.71, 3.33], [2.43, 6.87, 0.34], [4.99, 9.95, 5.81], [8.06, 7.85, 5.12], [0.04, 6.38, 9.8], [10.49, 4.07, 3.75], [0.61, 1.72, 3.85], [8.95, 2.66, 6.1], [2.8, 0.12, 4.97], [7.84, 8.11, 2.1], [4.07, 4.04, 2.42], [0.37, 10.59, 6.07], [6.58, 8.15, 7.4], [2.18, 10.1, 2.73], [6.25, 2.62, 2.34], [10.42, 0.62, 1.48], [5.95, 8.47, 4.13], [0.78, 4.04, 7.17], [6.59, 2.67, 7.7], [7.65, 0.27, 5.0], [9.57, 2.75, 0.2], [4.36, 7.8, 9.01], [9.24, 4.51, 8.29], [0.56, 8.86, 8.71], [8.84, 10.0, 10.25], [9.17, 7.39, 7.77], [2.23, 1.8, 7.47], [7.25, 5.06, 5.94]], "Ta": [[3.46, 0.57, 6.88], [6.79, 9.31, 5.9], [9.89, 1.02, 10.06], [0.94, 0.04, 4.28]]}}, "density": {"method": "The volume that VASP's r²SCAN+rVV10 gave after the learned potential's quench.", "known_error": "It was 4% from the measured density (root mean square) in 45 oxide glasses and dense films.", "g_per_cm3": 7.35}, "thermal_conductivity": {"method": "Calculated by the harmonic theory of Allen and Feldman, in r²SCAN+rVV10 without spin, by our plane-wave PAW DFT code. That relaxed the cell's atoms again at its volume, to 0.003 eV/Å, and found its force constants by perturbation theory, at 500 eV and Γ. They were interpolated to 4×4×4 wavevectors, with the long-ranged forces of the Born charges. A mode's diffusivity sums its couplings to the others by the heat flux, and we gave that sum's delta function a Gaussian's standard deviation of 1.3 meV, which is four spacings of the lower half of the modes. The modes have Bose–Einstein statistics, and the structure is frozen at every temperature. Anharmonicity, the long free paths of sound waves, any electrons' heat and a film's interfaces are left out.", "known_error": "It usually reads low, and it failed its check on films. For about 55 bulk oxide glasses at room temperature, it gave a median 0.8 of the measured value, and 0.65 to 1.1 for eight in ten. About a quarter of those were measured as diffusivities, which we multiplied by our own heat capacities. For 19 oxide and nitride films the median was 0.8 too, but that range was 0.5 to 1.6, and it predicted the changes between one laboratory's films no better than assuming none. In–Zn and In–Ga–Zn oxides read 0.45 to 0.75, and no oxide of Hf or Zr could be checked. Other temperatures are nearly unchecked, and the cold values can be much lower still, as Si₃N₄'s was at 100 K.", "at_300_k_w_per_m_k": 0.786, "along_x_y_and_z_at_300_k_w_per_m_k": [0.747, 0.803, 0.807], "by_temperature_w_per_m_k": {"100 K": 0.359, "150 K": 0.507, "200 K": 0.626, "250 K": 0.717, "300 K": 0.786, "400 K": 0.875, "500 K": 0.927, "600 K": 0.959}}, "dielectric_response": {"method": "Perturbation theory in r²SCAN+rVV10 by our DFT code, on a shifted 2×2×2 mesh, with the ions' part from the harmonic modes at Γ. One soft mode can dominate that part in a cell.", "known_error": "These weren't themselves checked against measurements. In 356 oxide cells both constants were a median 2% above those of a method in VASP, whose static constant erred by about 25% against measured oxides. That one was 1.6 to 1.8 times too high for five of nine films with much La or Zr, and only 0.4 to 0.6 of the four highest measured constants, those of Nb₂O₅, SrTa₂O₆, LaLuO₃ and a bismuth borate.", "electronic_dielectric_constant": 3.81, "static_dielectric_constant": 14.7, "mean_born_charges_e": {"Al": 3.03, "Hf": 4.81, "O": -2.25, "Ta": 5.29}}, "run_times": ["r²SCAN+rVV10 relaxation, perturbation theory with a field and Allen–Feldman sums in our DFT code (98 atoms): 665 s on 16 vCPUs (AMD EPYC)."]}